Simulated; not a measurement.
{"material": "amorphous SiO₂/largely crystalline HfO₂ with an oxide layer of 75% Ga and 25% Al", "family": "dipole layers between amorphous silica and largely crystalline hafnia", "design": {"dopant": "Al", "codopant": "Ga", "share": 75}, "added_cations_1e14_per_cm2": {"Al": 1.81, "Ga": 5.44}, "method": "Learned potentials made this structure. NEP89 quenched the two films, and PET-MAD relaxed them, and then, with every mass set to 25 u, melted the middle of the stack at 5000 K, held it at 3200 K for 4.5 ps, cooled it to 1400 K in 9 ps and then to 100 K, and relaxed it. r²SCAN at 500 eV (PAW, Γ point, dipole correction) then relaxed it for up to 12 steps, towards 0.12 eV/Å. Atoms tagged 0 stayed where the potentials put them, and those tagged 2 moved as one body. The undoped stacks' and crystalline oxides' values were calculated beforehand in the DFT code, with the same PAW files. A threshold shift is the vacuum step of a blank, which is the same stack with a layer of HfO₂, less this stack's.", "check_against_measurements": "This method missed its check: for six elements, differences between mean shifts were 0.32 V off, where 0.25 was allowed and predicting no change gives 0.44. That supports a large change's direction, and not its size. The other quantities are unchecked. Measured with Al alone, in other stacks: +40 mV for each 10¹⁴/cm² (Suarez-Segovia et al., IEEE Electron Device Letters), and +0.12 V for 0.56 nm of its oxide (Zheng et al., IEEE Transactions on Electron Devices, 2022). No measured shift was compared for Ga.", "limits": "There is no silicon channel, gate metal or fixed charge, and the layer was put at the interface by hand. The potentials have no explicit long-range electrostatics. PET-MAD's energies favour large dipoles more than r²SCAN's do, so it probably exaggerates differences between layers. The slab's free faces can set its gap. The melt's height is fixed by an assumed volume for each oxide, which the added thickness mostly repeats.", "note": "This is one small glass. Its step scatters from glass to glass by 0.6 to 1.2 V, depending on the layer, so only the mean of many is a prediction. A state's shares are as the DFT code divides it among the atoms, and another division would give other shares.", "zero_of_the_shifts": "The blank only adds HfO₂ to HfO₂, which should shift nothing, yet its vacuum step lies 0.26 ± 0.05 V from that of the stack with no layer, for an unknown cause. So the zero of these shifts is unsure by about that much, and those from the blank were mostly more negative than the measured ones.", "threshold_shift_of_all_cells_V": {"mean": 0.098, "standard_error": 0.073, "cells": 128, "mean_from_the_stack_with_no_layer": 0.363}, "r2SCAN": {"vacuum_step_hafnia_less_silica_eV": -1.232, "slab_gap_eV": 4.394, "highest_filled_state_shares": {"O": 0.95, "Si": 0.0, "Hf": 0.04, "Ga": 0.0, "Al": 0.0}, "lowest_empty_state_shares": {"O": 0.6, "Si": 0.07, "Hf": 0.06, "Ga": 0.25, "Al": 0.02}, "threshold_shift_V": -0.692, "largest_force_left_eV_per_angstrom": 0.068, "dopants": {"Al": {"effective_coordination_number": 3.96, "oxygen_bond_angstrom": 1.78, "share_of_its_oxygens_on_Si": 0.29, "share_of_its_oxygens_on_Hf": 0.29}, "Ga": {"effective_coordination_number": 4.16, "oxygen_bond_angstrom": 1.87, "share_of_its_oxygens_on_Si": 0.44, "share_of_its_oxygens_on_Hf": 0.33}}, "Si_O_Si_bridges": 44, "oxygens_on_one_Si": 8, "O_O_bonds": 0}, "structure_from_the_learned_potentials": {"cell_angstrom": [10.5, 10.5, 28.0], "elements": "O O O O O Si O Si O O O O Si O Si O Si O Si O O O O Si O Si Si Si O Si O O O Si O Si Si O Si Si O O Si O O Si O Si O O O O O O O Si Si O O O O Si O O O O O O Si O O Si O O O O Hf O Hf Hf Hf Hf O O O O O O O Hf O O O O O O Hf O Hf Hf O O O O O O Hf O O O O Hf O Hf O O O Hf O Hf O O O O Hf O O O O O Hf Hf Hf O O Hf Hf O O Hf O Hf Hf Hf O Ga O Ga O O Ga O O O Ga O O O Al O Ga Ga Al O", "tags": "11101000101010011001111111101001000111111101001000110011101000000100001011211122222121222121112122121111212211212121222222112212221211111211211211111111111111111111", "positions_angstrom": [[3.364, 2.076, 9.991], [2.518, 7.975, 9.878], [5.784, 6.134, 11.268], [7.817, 4.798, 7.783], [9.498, 2.415, 11.454], [1.522, 1.25, 6.032], [5.402, 3.393, 7.526], [4.64, 0.647, 6.163], [4.737, 3.874, 11.942], [2.52, 8.545, 5.212], [4.18, 4.745, 9.557], [1.077, 5.396, 6.513], [4.126, 0.797, 9.175], [9.558, 6.74, 7.744], [8.636, 4.002, 6.626], [9.657, 1.041, 9.321], [2.025, 6.956, 11.045], [3.071, 0.876, 5.918], [10.462, 2.067, 8.385], [1.229, 7.562, 12.357], [2.239, 4.298, 15.002], [7.823, 6.62, 9.867], [5.171, 1.306, 12.723], [8.024, 2.914, 11.958], [9.529, 10.097, 11.622], [0.528, 4.439, 10.156], [6.075, 0.712, 11.514], [1.106, 8.886, 5.929], [7.812, 4.523, 11.729], [4.436, 5.568, 5.531], [0.708, 10.421, 5.469], [0.865, 3.134, 9.243], [4.964, 9.688, 5.529], [10.241, 6.297, 6.324], [1.336, 2.779, 5.426], [4.455, 2.702, 13.013], [4.484, 5.212, 11.085], [7.006, 1.993, 11.094], [2.163, 2.321, 11.11], [1.435, 8.066, 13.937], [3.279, 6.125, 11.639], [9.526, 4.796, 9.657], [2.011, 4.146, 6.059], [1.112, 5.944, 10.171], [1.316, 8.785, 7.556], [4.153, 4.334, 8.01], [1.168, 1.053, 11.034], [5.995, 3.208, 6.002], [0.04, 7.7, 5.546], [4.352, 5.691, 7.152], [0.427, 1.365, 13.632], [7.988, 2.52, 13.512], [7.597, 3.036, 5.896], [9.241, 5.176, 5.657], [2.918, 10.278, 8.96], [10.038, 0.946, 10.936], [7.384, 6.05, 11.352], [9.753, 3.099, 7.368], [7.971, 7.091, 12.496], [5.626, 4.54, 5.137], [3.855, 8.33, 7.451], [4.02, 8.399, 5.821], [4.667, 7.1, 5.085], [5.421, 1.825, 5.397], [1.115, 1.322, 7.577], [5.204, 0.315, 10.229], [2.792, 3.655, 7.412], [5.012, 0.698, 7.747], [2.661, 8.774, 8.473], [3.067, 4.83, 5.017], [1.406, 3.774, 11.415], [8.626, 5.834, 8.712], [6.025, 8.31, 18.578], [5.764, 3.029, 19.185], [2.31, 2.015, 22.982], [4.042, 5.392, 17.048], [4.12, 9.391, 18.805], [8.539, 8.646, 16.863], [7.559, 8.413, 22.555], [2.308, 5.826, 21.46], [0.559, 8.414, 22.558], [0.56, 3.162, 22.557], [7.56, 6.94, 21.167], [9.326, 0.321, 19.289], [0.558, 9.664, 20.973], [0.572, 0.194, 17.386], [0.56, 1.691, 21.167], [5.81, 7.268, 22.981], [0.56, 4.414, 20.974], [5.699, 6.747, 17.275], [9.307, 9.707, 22.928], [4.807, 3.213, 14.479], [2.324, 3.016, 19.035], [2.367, 8.26, 19.131], [9.308, 2.015, 22.981], [0.493, 2.698, 17.331], [4.06, 8.413, 22.558], [7.558, 1.69, 21.167], [5.811, 1.58, 17.792], [5.808, 5.826, 21.459], [0.603, 5.432, 17.202], [2.313, 0.274, 19.299], [5.643, 5.573, 19.208], [9.189, 0.892, 15.599], [2.309, 7.266, 22.983], [9.424, 5.548, 19.263], [5.808, 0.577, 21.457], [9.309, 7.266, 22.982], [3.966, 7.959, 17.236], [7.493, 2.863, 17.316], [4.057, 4.412, 20.976], [0.592, 9.37, 18.89], [7.558, 9.664, 20.971], [2.305, 6.887, 17.613], [4.057, 9.663, 20.974], [2.266, 1.438, 15.468], [2.306, 9.708, 22.931], [2.308, 0.578, 21.458], [0.559, 6.941, 21.168], [9.309, 0.578, 21.456], [5.809, 2.017, 22.982], [5.808, 4.458, 22.933], [2.574, 9.223, 13.926], [7.566, 5.846, 17.555], [7.559, 3.162, 22.558], [4.059, 1.69, 21.168], [0.649, 7.967, 17.36], [4.059, 6.939, 21.171], [7.557, 4.413, 20.974], [2.306, 4.457, 22.934], [7.55, 4.255, 18.835], [9.309, 5.827, 21.458], [7.693, 9.426, 18.811], [4.097, 2.84, 17.195], [9.32, 8.218, 19.18], [2.237, 1.488, 17.591], [4.055, 4.177, 18.893], [9.308, 4.456, 22.931], [2.357, 5.576, 19.217], [9.248, 1.585, 17.644], [5.809, 9.708, 22.93], [0.531, 4.101, 18.836], [9.403, 6.849, 17.559], [4.059, 3.162, 22.558], [7.434, 0.393, 17.47], [1.503, 0.082, 14.482], [10.348, 3.654, 14.613], [7.85, 7.087, 14.549], [1.589, 6.812, 14.943], [8.148, 8.921, 14.236], [3.856, 4.018, 15.757], [6.718, 9.836, 11.937], [4.106, 0.342, 17.431], [0.234, 9.113, 14.628], [8.238, 9.088, 12.409], [9.331, 6.355, 15.405], [6.29, 6.841, 15.409], [2.836, 2.319, 12.713], [9.442, 2.123, 14.347], [5.785, 0.268, 19.374], [0.47, 5.298, 15.274], [1.552, 2.772, 14.258], [9.184, 9.59, 15.488], [9.26, 3.062, 19.114]]}, "structure_after_r2SCAN": {"cell_angstrom": [10.5, 10.5, 28.0], "elements": "O O O O O Si O Si O O O O Si O Si O Si O Si O O O O Si O Si Si Si O Si O O O Si O Si Si O Si Si O O Si O O Si O Si O O O O O O O Si Si O O O O Si O O O O O O Si O O Si O O O O Hf O Hf Hf Hf Hf O O O O O O O Hf O O O O O O Hf O Hf Hf O O O O O O Hf O O O O Hf O Hf O O O Hf O Hf O O O O Hf O O O O O Hf Hf Hf O O Hf Hf O O Hf O Hf Hf Hf O Ga O Ga O O Ga O O O Ga O O O Al O Ga Ga Al O", "tags": "11101000101010011001111111101001000111111101001000110011101000000100001011211122222121222121112122121111212211212121222222112212221211111211211211111111111111111111", "positions_angstrom": [[3.397, 2.097, 9.906], [2.574, 7.957, 9.865], [5.8, 6.126, 11.292], [7.817, 4.798, 7.783], [9.538, 2.393, 11.409], [1.522, 1.25, 6.032], [5.402, 3.393, 7.526], [4.64, 0.647, 6.163], [4.809, 3.807, 11.822], [2.52, 8.545, 5.212], [4.181, 4.777, 9.541], [1.077, 5.396, 6.513], [4.126, 0.78, 9.152], [9.558, 6.74, 7.744], [8.636, 4.002, 6.626], [9.65, 1.028, 9.29], [2.079, 6.921, 11.007], [3.071, 0.876, 5.918], [10.462, 2.067, 8.385], [1.252, 7.517, 12.292], [2.329, 4.27, 14.827], [7.788, 6.61, 9.831], [5.262, 1.244, 12.654], [8.039, 2.868, 11.869], [9.612, 10.059, 11.553], [0.559, 4.438, 10.13], [6.132, 0.646, 11.425], [1.106, 8.886, 5.929], [7.803, 4.47, 11.637], [4.436, 5.568, 5.531], [0.708, 10.421, 5.469], [0.875, 3.138, 9.216], [4.964, 9.688, 5.529], [10.241, 6.297, 6.324], [1.336, 2.779, 5.426], [4.535, 2.641, 12.898], [4.516, 5.193, 11.07], [7.056, 1.928, 10.981], [2.202, 2.313, 11.031], [1.545, 8.041, 13.846], [3.303, 6.079, 11.647], [9.554, 4.828, 9.67], [2.011, 4.146, 6.059], [1.194, 5.914, 10.102], [1.316, 8.785, 7.556], [4.153, 4.334, 8.01], [1.213, 1.046, 10.933], [5.995, 3.208, 6.002], [0.04, 7.7, 5.546], [4.352, 5.691, 7.152], [0.51, 1.325, 13.488], [8.007, 2.476, 13.42], [7.597, 3.036, 5.896], [9.241, 5.176, 5.657], [2.903, 10.28, 8.948], [10.087, 0.924, 10.886], [7.396, 6.01, 11.31], [9.753, 3.099, 7.368], [8.072, 7.036, 12.405], [5.626, 4.54, 5.137], [3.855, 8.33, 7.451], [4.02, 8.399, 5.821], [4.667, 7.1, 5.085], [5.421, 1.825, 5.397], [1.115, 1.322, 7.577], [5.184, 0.252, 10.202], [2.792, 3.655, 7.412], [5.012, 0.698, 7.747], [2.661, 8.774, 8.473], [3.067, 4.83, 5.017], [1.43, 3.754, 11.385], [8.626, 5.834, 8.712], [6.169, 8.254, 18.37], [5.916, 2.964, 18.955], [2.467, 1.945, 22.758], [4.176, 5.352, 16.849], [4.268, 9.337, 18.576], [8.671, 8.595, 16.691], [7.716, 8.343, 22.331], [2.465, 5.757, 21.236], [0.716, 8.344, 22.334], [0.717, 3.092, 22.333], [7.717, 6.87, 20.943], [9.488, 0.255, 19.068], [0.716, 9.594, 20.749], [0.725, 0.128, 17.152], [0.717, 1.621, 20.943], [5.967, 7.198, 22.757], [0.717, 4.344, 20.75], [5.835, 6.695, 17.08], [9.464, 9.637, 22.704], [4.918, 3.189, 14.336], [2.474, 2.952, 18.835], [2.519, 8.207, 18.907], [9.465, 1.945, 22.757], [0.643, 2.647, 17.126], [4.217, 8.343, 22.334], [7.715, 1.62, 20.943], [5.962, 1.521, 17.564], [5.966, 5.756, 21.235], [0.732, 5.376, 17.007], [2.465, 0.211, 19.074], [5.794, 5.509, 18.987], [9.3, 0.858, 15.414], [2.466, 7.196, 22.759], [9.574, 5.48, 19.053], [5.965, 0.507, 21.232], [9.466, 7.196, 22.758], [4.113, 7.912, 17.018], [7.652, 2.822, 17.092], [4.214, 4.342, 20.752], [0.735, 9.312, 18.672], [7.716, 9.594, 20.747], [2.446, 6.846, 17.392], [4.214, 9.593, 20.75], [2.4, 1.417, 15.276], [2.464, 9.638, 22.707], [2.465, 0.508, 21.234], [0.716, 6.871, 20.944], [9.466, 0.508, 21.232], [5.966, 1.947, 22.758], [5.965, 4.388, 22.709], [2.686, 9.19, 13.781], [7.712, 5.79, 17.348], [7.716, 3.092, 22.334], [4.216, 1.62, 20.944], [0.777, 7.908, 17.174], [4.216, 6.869, 20.947], [7.714, 4.344, 20.75], [2.463, 4.387, 22.71], [7.696, 4.192, 18.614], [9.466, 5.757, 21.234], [7.838, 9.368, 18.606], [4.222, 2.793, 16.996], [9.458, 8.151, 18.992], [2.388, 1.438, 17.392], [4.197, 4.117, 18.685], [9.466, 4.386, 22.706], [2.506, 5.514, 18.995], [9.394, 1.54, 17.451], [5.966, 9.638, 22.706], [0.682, 4.042, 18.628], [9.542, 6.79, 17.381], [4.216, 3.092, 22.334], [7.588, 0.344, 17.268], [1.609, 0.055, 14.327], [10.423, 3.631, 14.43], [7.983, 7.048, 14.415], [1.753, 6.797, 14.856], [8.256, 8.889, 14.108], [3.948, 3.995, 15.583], [6.805, 9.773, 11.805], [4.256, 0.288, 17.204], [0.35, 9.08, 14.501], [8.318, 9.032, 12.295], [9.488, 6.333, 15.216], [6.407, 6.786, 15.215], [2.918, 2.273, 12.596], [9.517, 2.101, 14.176], [5.93, 0.211, 19.145], [0.602, 5.263, 15.098], [1.622, 2.74, 14.114], [9.302, 9.563, 15.339], [9.406, 3.001, 18.91]]}, "run_times": ["melt and quench of 2 cells with the learned potential PET-MAD, 64 runs (164 atoms): 2,758 to 4,999 s each on 4 vCPUs (AMD EPYC, Intel Xeon).", "r²SCAN relaxation, 128 runs (164 atoms): 114 to 558 s each on 16 vCPUs (AMD EPYC, Intel Xeon).", "HSE06 single point, 4 runs (164 atoms): 427 to 525 s each on 16 vCPUs (AMD EPYC)."]}